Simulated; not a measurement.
{"formula": "NaBaCe2(CO3)4F", "space_group": "P6_3/mmc", "property": "infrared spectrum", "method": {"name": "r²SCAN+U (U = 1 eV on Ce), from the harmonic vibrations at Γ and the Born charges, with those charges from Berry phases, and with the electronic permittivity in HSE06", "program": "dft", "known_error": "In our tests of r²SCAN on 200 measured infrared and Raman lines of 41 crystals, half of the frequencies were within 1.6% and nine in ten within 7%, soft ones worst, but no intensity was compared with a measurement; none of those tests was on a magnet."}, "notes": ["In our tests HSE06's electronic permittivity was 5% below the measured one in MnO, and 7 to 25% below PBEsol+U's in four oxides.", "By symmetry, the optical modes are 7A1g + 9E1g + 11E2g, seen in Raman spectra alone; 9A2u + 11E1u, seen in infrared spectra alone; and 2A1u + 2A2g + 9B1g + 2B1u + 2B2g + 8B2u + 10E2u, seen in neither.", "Only a few kinds of bond are examined in naming a mode's motion, so it may also stretch others.", "The lines are at their harmonic, transverse frequencies. Stability away from Γ wasn't calculated. Intensities are areas, averaged over directions and for a mole of the formula as it's written. A relative one has the largest as 100, and is null where symmetry forbids the line. Brackets give the direction of the field that is absorbed. Only the main shares of the kinetic energy are given.", "The remaining notes are on the crystal's structure and ground state.", "In our tests on UO₂, CeO₂ and CeF₃, the gap in r²SCAN+U was about 1 to 3 eV too narrow (against the measured gaps in Chen and Kaltsoyannis, J. Phys. Chem. C 126, 11426, 2022; Lukens et al., Chemical Science, 2023; and Itoh et al., Journal of Luminescence, 2009).", "r²SCAN+U can choose the wrong magnetic order, or give one to a crystal that really has none."], "caution": "The crystal's structure or ground state is in some doubt; see the notes after the results.", "values": {"infrared_active_lines": 20, "strongest_line_cm-1": 1413, "its_intensity_km_per_mol": 8570, "total_intensity_km_per_mol": 15542, "highest_polar_longitudinal_frequency_cm-1": 1564, "lines": [{"frequency_cm-1": 31, "symmetry": "E2g", "relative_intensity": null, "raman_active": true, "kinetic_energy": "Ce 56%, O 28%"}, {"frequency_cm-1": 33, "symmetry": "E2u", "relative_intensity": null, "raman_active": false, "kinetic_energy": "Ba 37%, Ce 33%, O 24%"}, {"frequency_cm-1": 55, "symmetry": "E1g", "relative_intensity": null, "raman_active": true, "kinetic_energy": "Ce 68%, O 26%"}, {"frequency_cm-1": 68, "symmetry": "B1g", "relative_intensity": null, "raman_active": false, "kinetic_energy": "Ce 54%, O 29%"}, {"frequency_cm-1": 69, "symmetry": "E1u (⊥ c)", "relative_intensity": 0, "raman_active": false, "kinetic_energy": "Ba 64%, Ce 19%"}, {"frequency_cm-1": 75, "symmetry": "B2u", "relative_intensity": null, "raman_active": false, "kinetic_energy": "Ba 53%, O 21%, Ce 21%"}, {"frequency_cm-1": 78, "symmetry": "E2u", "relative_intensity": null, "raman_active": false, "kinetic_energy": "Ba 51%, Ce 40%"}, {"frequency_cm-1": 79, "symmetry": "A1u", "relative_intensity": null, "raman_active": false, "kinetic_energy": "O 100%", "motion": "turns CO₃ groups"}, {"frequency_cm-1": 79, "symmetry": "B1u", "relative_intensity": null, "raman_active": false, "kinetic_energy": "O 100%", "motion": "turns CO₃ groups"}, {"frequency_cm-1": 89, "symmetry": "B2g", "relative_intensity": null, "raman_active": false, "kinetic_energy": "O 100%", "motion": "turns CO₃ groups"}, {"frequency_cm-1": 89, "symmetry": "A2g", "relative_intensity": null, "raman_active": false, "kinetic_energy": "O 100%", "motion": "turns CO₃ groups"}, {"frequency_cm-1": 99, "symmetry": "E2g", "relative_intensity": null, "raman_active": true, "kinetic_energy": "F 65%"}, {"frequency_cm-1": 100, "symmetry": "E1u (⊥ c)", "relative_intensity": 13, "raman_active": false, "kinetic_energy": "F 70%"}, {"frequency_cm-1": 106, "symmetry": "A2u (∥ c)", "relative_intensity": 1, "raman_active": false, "kinetic_energy": "Ba 76%"}, {"frequency_cm-1": 125, "symmetry": "A1g", "relative_intensity": null, "raman_active": true, "kinetic_energy": "Ce 58%, O 33%"}, {"frequency_cm-1": 129, "symmetry": "E2g", "relative_intensity": null, "raman_active": true, "kinetic_energy": "O 67%", "motion": "shifts CO₃ groups"}, {"frequency_cm-1": 131, "symmetry": "E1g", "relative_intensity": null, "raman_active": true, "kinetic_energy": "O 72%, Ce 15%", "motion": "shifts CO₃ groups"}, {"frequency_cm-1": 136, "symmetry": "E1u (⊥ c)", "relative_intensity": 2, "raman_active": false, "kinetic_energy": "O 56%, Na 15%", "motion": "shifts CO₃ groups"}, {"frequency_cm-1": 138, "symmetry": "E2u", "relative_intensity": null, "raman_active": false, "kinetic_energy": "O 67%", "motion": "shifts CO₃ groups"}, {"frequency_cm-1": 140, "symmetry": "B2u", "relative_intensity": null, "raman_active": false, "kinetic_energy": "Ba 42%, Ce 36%, O 17%"}, {"frequency_cm-1": 152, "symmetry": "E1u (⊥ c)", "relative_intensity": 5, "raman_active": false, "kinetic_energy": "Na 33%, O 32%, Ce 24%"}, {"frequency_cm-1": 153, "symmetry": "E2g", "relative_intensity": null, "raman_active": true, "kinetic_energy": "Na 41%, Ce 29%, O 23%"}, {"frequency_cm-1": 168, "symmetry": "E2u", "relative_intensity": null, "raman_active": false, "kinetic_energy": "O 99%", "motion": "turns CO₃ groups"}, {"frequency_cm-1": 179, "symmetry": "E1g", "relative_intensity": null, "raman_active": true, "kinetic_energy": "O 69%, C 16%, Ce 15%", "motion": "shifts CO₃ groups"}, {"frequency_cm-1": 179, "symmetry": "E2u", "relative_intensity": null, "raman_active": false, "kinetic_energy": "O 68%, C 16%, Ce 16%", "motion": "shifts CO₃ groups"}, {"frequency_cm-1": 186, "symmetry": "E1u (⊥ c)", "relative_intensity": 4, "raman_active": false, "kinetic_energy": "O 93%", "motion": "turns CO₃ groups"}, {"frequency_cm-1": 187, "symmetry": "E1g", "relative_intensity": null, "raman_active": true, "kinetic_energy": "O 97%", "motion": "turns CO₃ groups"}, {"frequency_cm-1": 191, "symmetry": "A2u (∥ c)", "relative_intensity": 4, "raman_active": false, "kinetic_energy": "Ce 52%, O 32%"}, {"frequency_cm-1": 194, "symmetry": "A1u", "relative_intensity": null, "raman_active": false, "kinetic_energy": "O 100%", "motion": "turns CO₃ groups"}, {"frequency_cm-1": 194, "symmetry": "B2g", "relative_intensity": null, "raman_active": false, "kinetic_energy": "O 100%", "motion": "turns CO₃ groups"}, {"frequency_cm-1": 195, "symmetry": "B1u", "relative_intensity": null, "raman_active": false, "kinetic_energy": "O 100%", "motion": "turns CO₃ groups"}, {"frequency_cm-1": 195, "symmetry": "A2g", "relative_intensity": null, "raman_active": false, "kinetic_energy": "O 100%", "motion": "turns CO₃ groups"}, {"frequency_cm-1": 202, "symmetry": "B1g", "relative_intensity": null, "raman_active": false, "kinetic_energy": "Na 36%, O 31%, Ce 24%"}, {"frequency_cm-1": 206, "symmetry": "E2g", "relative_intensity": null, "raman_active": true, "kinetic_energy": "O 83%", "motion": "turns CO₃ groups"}, {"frequency_cm-1": 213, "symmetry": "A2u (∥ c)", "relative_intensity": 4, "raman_active": false, "kinetic_energy": "Na 47%, O 40%"}, {"frequency_cm-1": 217, "symmetry": "E1u (⊥ c)", "relative_intensity": 3, "raman_active": false, "kinetic_energy": "O 49%, Na 26%, F 16%"}, {"frequency_cm-1": 226, "symmetry": "E2g", "relative_intensity": null, "raman_active": true, "kinetic_energy": "O 53%, Na 30%"}, {"frequency_cm-1": 229, "symmetry": "E2u", "relative_intensity": null, "raman_active": false, "kinetic_energy": "O 98%", "motion": "turns CO₃ groups"}, {"frequency_cm-1": 244, "symmetry": "E1u (⊥ c)", "relative_intensity": 2, "raman_active": false, "kinetic_energy": "O 88%", "motion": "turns CO₃ groups"}, {"frequency_cm-1": 252, "symmetry": "B2u", "relative_intensity": null, "raman_active": false, "kinetic_energy": "O 65%, C 20%", "motion": "shifts CO₃ groups"}, {"frequency_cm-1": 253, "symmetry": "A1g", "relative_intensity": null, "raman_active": true, "kinetic_energy": "O 63%, C 19%, Ce 18%", "motion": "shifts CO₃ groups"}, {"frequency_cm-1": 263, "symmetry": "B1g", "relative_intensity": null, "raman_active": false, "kinetic_energy": "Na 52%, O 27%"}, {"frequency_cm-1": 268, "symmetry": "A2u (∥ c)", "relative_intensity": 0, "raman_active": false, "kinetic_energy": "Na 39%, O 38%"}, {"frequency_cm-1": 271, "symmetry": "E1g", "relative_intensity": null, "raman_active": true, "kinetic_energy": "O 100%", "motion": "turns CO₃ groups"}, {"frequency_cm-1": 274, "symmetry": "E2g", "relative_intensity": null, "raman_active": true, "kinetic_energy": "O 99%", "motion": "turns CO₃ groups"}, {"frequency_cm-1": 296, "symmetry": "B2u", "relative_intensity": null, "raman_active": false, "kinetic_energy": "O 51%, Ce 29%, C 17%", "motion": "shifts CO₃ groups"}, {"frequency_cm-1": 300, "symmetry": "B1g", "relative_intensity": null, "raman_active": false, "kinetic_energy": "O 65%, C 21%", "motion": "shifts CO₃ groups"}, {"frequency_cm-1": 305, "symmetry": "A1g", "relative_intensity": null, "raman_active": true, "kinetic_energy": "O 58%, Ce 23%, C 19%", "motion": "shifts CO₃ groups"}, {"frequency_cm-1": 394, "symmetry": "A2u (∥ c)", "relative_intensity": 3, "raman_active": false, "kinetic_energy": "F 86%", "motion": "stretches Ce–F"}, {"frequency_cm-1": 435, "symmetry": "B1g", "relative_intensity": null, "raman_active": false, "kinetic_energy": "F 83%", "motion": "stretches Ce–F"}, {"frequency_cm-1": 686, "symmetry": "E2u", "relative_intensity": null, "raman_active": false, "kinetic_energy": "O 91%", "motion": "bends CO₃ groups"}, {"frequency_cm-1": 686, "symmetry": "E1u (⊥ c)", "relative_intensity": 0, "raman_active": false, "kinetic_energy": "O 91%", "motion": "bends CO₃ groups"}, {"frequency_cm-1": 687, "symmetry": "E1g", "relative_intensity": null, "raman_active": true, "kinetic_energy": "O 92%", "motion": "bends CO₃ groups"}, {"frequency_cm-1": 687, "symmetry": "E2g", "relative_intensity": null, "raman_active": true, "kinetic_energy": "O 92%", "motion": "bends CO₃ groups"}, {"frequency_cm-1": 708, "symmetry": "E2u", "relative_intensity": null, "raman_active": false, "kinetic_energy": "O 92%", "motion": "bends CO₃ groups"}, {"frequency_cm-1": 708, "symmetry": "E1g", "relative_intensity": null, "raman_active": true, "kinetic_energy": "O 92%", "motion": "bends CO₃ groups"}, {"frequency_cm-1": 710, "symmetry": "E1u (⊥ c)", "relative_intensity": 3, "raman_active": false, "kinetic_energy": "O 92%", "motion": "bends CO₃ groups"}, {"frequency_cm-1": 710, "symmetry": "E2g", "relative_intensity": null, "raman_active": true, "kinetic_energy": "O 92%", "motion": "bends CO₃ groups"}, {"frequency_cm-1": 847, "symmetry": "A2u (∥ c)", "relative_intensity": 2, "raman_active": false, "kinetic_energy": "C 78%, O 22%", "motion": "bends CO₃ groups"}, {"frequency_cm-1": 852, "symmetry": "B1g", "relative_intensity": null, "raman_active": false, "kinetic_energy": "C 77%, O 23%", "motion": "bends CO₃ groups"}, {"frequency_cm-1": 859, "symmetry": "A1g", "relative_intensity": null, "raman_active": true, "kinetic_energy": "C 78%, O 22%", "motion": "bends CO₃ groups"}, {"frequency_cm-1": 859, "symmetry": "B2u", "relative_intensity": null, "raman_active": false, "kinetic_energy": "C 78%, O 22%", "motion": "bends CO₃ groups"}, {"frequency_cm-1": 870, "symmetry": "A2u (∥ c)", "relative_intensity": 1, "raman_active": false, "kinetic_energy": "C 78%, O 22%", "motion": "bends CO₃ groups"}, {"frequency_cm-1": 872, "symmetry": "B1g", "relative_intensity": null, "raman_active": false, "kinetic_energy": "C 76%, O 24%", "motion": "bends CO₃ groups"}, {"frequency_cm-1": 872, "symmetry": "A1g", "relative_intensity": null, "raman_active": true, "kinetic_energy": "C 76%, O 24%", "motion": "bends CO₃ groups"}, {"frequency_cm-1": 877, "symmetry": "B2u", "relative_intensity": null, "raman_active": false, "kinetic_energy": "C 76%, O 24%", "motion": "bends CO₃ groups"}, {"frequency_cm-1": 1100, "symmetry": "A2u (∥ c)", "relative_intensity": 0, "raman_active": false, "kinetic_energy": "O 100%", "motion": "stretches C–O symmetrically"}, {"frequency_cm-1": 1100, "symmetry": "B1g", "relative_intensity": null, "raman_active": false, "kinetic_energy": "O 100%", "motion": "stretches C–O symmetrically"}, {"frequency_cm-1": 1100, "symmetry": "A1g", "relative_intensity": null, "raman_active": true, "kinetic_energy": "O 100%", "motion": "stretches C–O symmetrically"}, {"frequency_cm-1": 1100, "symmetry": "B2u", "relative_intensity": null, "raman_active": false, "kinetic_energy": "O 100%", "motion": "stretches C–O symmetrically"}, {"frequency_cm-1": 1106, "symmetry": "A2u (∥ c)", "relative_intensity": 0, "raman_active": false, "kinetic_energy": "O 100%", "motion": "stretches C–O symmetrically"}, {"frequency_cm-1": 1106, "symmetry": "B1g", "relative_intensity": null, "raman_active": false, "kinetic_energy": "O 100%", "motion": "stretches C–O symmetrically"}, {"frequency_cm-1": 1106, "symmetry": "A1g", "relative_intensity": null, "raman_active": true, "kinetic_energy": "O 100%", "motion": "stretches C–O symmetrically"}, {"frequency_cm-1": 1107, "symmetry": "B2u", "relative_intensity": null, "raman_active": false, "kinetic_energy": "O 100%", "motion": "stretches C–O symmetrically"}, {"frequency_cm-1": 1412, "symmetry": "E2u", "relative_intensity": null, "raman_active": false, "kinetic_energy": "C 74%, O 26%", "motion": "stretches C–O antisymmetrically"}, {"frequency_cm-1": 1413, "symmetry": "E1u (⊥ c)", "relative_intensity": 100, "raman_active": false, "kinetic_energy": "C 74%, O 26%", "motion": "stretches C–O antisymmetrically"}, {"frequency_cm-1": 1436, "symmetry": "E1g", "relative_intensity": null, "raman_active": true, "kinetic_energy": "C 74%, O 26%", "motion": "stretches C–O antisymmetrically"}, {"frequency_cm-1": 1437, "symmetry": "E2g", "relative_intensity": null, "raman_active": true, "kinetic_energy": "C 74%, O 26%", "motion": "stretches C–O antisymmetrically"}, {"frequency_cm-1": 1476, "symmetry": "E2u", "relative_intensity": null, "raman_active": false, "kinetic_energy": "C 73%, O 27%", "motion": "stretches C–O antisymmetrically"}, {"frequency_cm-1": 1478, "symmetry": "E1g", "relative_intensity": null, "raman_active": true, "kinetic_energy": "C 73%, O 27%", "motion": "stretches C–O antisymmetrically"}, {"frequency_cm-1": 1490, "symmetry": "E1u (⊥ c)", "relative_intensity": 33, "raman_active": false, "kinetic_energy": "C 73%, O 27%", "motion": "stretches C–O antisymmetrically"}, {"frequency_cm-1": 1491, "symmetry": "E2g", "relative_intensity": null, "raman_active": true, "kinetic_energy": "C 73%, O 27%", "motion": "stretches C–O antisymmetrically"}]}, "structure": {"cell": {"a": 5.099, "c": 22.933}, "sites": [["Na", "2c", "1/3", "2/3", 0.25], ["Ba", "2a", 0, 0, 0], ["Ce", "4f", "1/3", "2/3", 0.6465], ["C", "4e", 0, 0, 0.1775], ["C", "4f", "1/3", "2/3", 0.0665], ["O", "12k", 0.1452, 0.2904, 0.1763], ["O", "12k", 0.4788, 0.9576, 0.0652], ["F", "2d", "1/3", "2/3", 0.75]], "relaxed_in": "r²SCAN+U (U = 1 eV on Ce)", "starting_structure": "a calculated one from the Materials Project"}, "ground_state": {"method": "r²SCAN+U", "program": "dft", "energy_above_hull_meV_per_atom": 0, "magnetic_order": "ferromagnetic", "kind_of_order_is_decided_in_this_method": false}, "notes_on_the_results": {"notes": ["The Born charges, as means over directions and each element's atoms, are 1.21 for Na, 2.70 for Ba, 4.40 for Ce, 2.21 for C, −1.66 for O and −1.60 for F. A line's dipole needn't follow from the mean Born charges, since their principal values run from 0.23 to 3.49 for C, from −2.93 to −0.69 for O and from −2.63 to −1.08 for F.", "The remaining notes are on the crystal's structure and ground state.", "The magnetic order is undecided, since the lowest states are too close to rank with confidence."]}, "run_times": {"this_property": ["r²SCAN+U finite-difference Γ-point phonons with their ground state (42 atoms, 54 k-points, spin-polarised): 53 min on 16 vCPUs (AMD EPYC).", "r²SCAN+U single point with Berry-phase polarisation, 20 runs (42 atoms, 72 k-points, spin-polarised): 2.4 to 12 min each on 16 vCPUs, summing to 2.0 h.", "HSE06 single point (42 atoms, 16 k-points, spin-polarised): 4.5 min on 16 vCPUs (Intel Xeon).", "HSE06 DFPT permittivity and Born charges with their ground state (42 atoms, 16 k-points, spin-polarised): 18 min on 32 vCPUs (AMD EPYC).", "Together these used 58 vCPU-hours."]}}